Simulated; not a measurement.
{"formula": "Ca2La2In2N", "space_group": "I4_1/amd", "property": "electric field gradients and quadrupole couplings", "method": {"name": "r²SCAN", "program": "dft", "known_error": "In our tests on 74 crystals, 83 quadrupole couplings of various elements lay typically 10% from the measured ones, and within 25% four times in five, though small ones can be far off."}, "notes": ["The gradients are for atoms at rest. Vzz is the tensor's principal value of largest size. A coupling is the size of eQVzz/h, for the isotope's tabulated quadrupole moment Q (Stone, IAEA, INDC(NDS)-0833, 2021).", "Spin–orbit coupling is left out, which can move the gradients at and beside In. In our tests it moved some heavy elements' by next to nothing, and Bi's in Bi₂Se₃ by over half."], "caution": "Some of these results are doubtful; see the notes after them.", "structure": {"origin_choice": 2, "cell": {"a": 5.115, "c": 28.145}, "sites": [["Ca", "8e", 0, 0.25, 0.7889], ["La", "8e", 0, 0.25, 0.1269], ["In", "8e", 0, 0.25, 0.2878], ["N", "4a", 0, 0.75, 0.125]], "relaxed_in": "r²SCAN", "starting_structure": "a calculated one, made by putting other elements into a structure from the Materials Project or the Crystallography Open Database and relaxing it with the learned potential PET-OMat"}, "values": {"sites": {"Ca": {"Vzz_1e21_V_per_m2": -3.39, "asymmetry": 0.3, "isotope": "43Ca", "quadrupole_coupling_size_MHz": 3.35, "highest_NQR_line_MHz": 0.71}, "La": {"Vzz_1e21_V_per_m2": -27.5, "asymmetry": 0.05, "isotope": "139La", "quadrupole_coupling_size_MHz": 137, "highest_NQR_line_MHz": 29.3}, "In": {"Vzz_1e21_V_per_m2": -12.4, "asymmetry": 0.23, "Vzz_axis": "at right angles to c", "isotope": "115In", "quadrupole_coupling_size_MHz": 232, "highest_NQR_line_MHz": 38.6}, "N": {"Vzz_1e21_V_per_m2": 2.05, "asymmetry": 0.0, "isotope": "14N", "quadrupole_coupling_size_MHz": 1.01, "highest_NQR_line_MHz": 0.761}}}, "ground_state": {"method": "r²SCAN", "program": "dft", "energy_above_hull_meV_per_atom": 46, "magnetic_order": "none"}, "notes_on_the_results": {"notes": ["By Löwdin's projections, In's p orbital along the axis of Vzz holds 1.00 electrons, and the two across it 0.74 each on average. These counts move charge from anions to cations, so they compare only between sites with like neighbours, and to about 0.03 electron. In our tests such counts followed large changes of a gradient, but not always those of about 10%.", "At Ca, La and N, a coarser mesh of k-points may change the gradient by up to a quarter, or by 0.04 × 10²¹ V/m² where it is small."]}, "run_times": {"this_property": ["r²SCAN single point with electric field gradients (14 atoms, 675 k-points): 15 s on 16 vCPUs (AMD EPYC).", "r²SCAN single point with electric field gradients (14 atoms, 256 k-points): 30 s on 4 vCPUs (AMD EPYC).", "r²SCAN single point (14 atoms, 256 k-points): 44 s on 4 vCPUs (AMD EPYC).", "Together these used 8.9 vCPU-minutes."]}}